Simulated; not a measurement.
{"series": "Ti(CH3C(CH3)O)*, on the clean faces of conductors", "what_changes": "the face", "about": "These values are gathered from the members' own records, and the series may have further members that aren't given here. A pair of members is compared in the methods that have both. The methods disagree on it if two put it in opposite orders, each by more than any stated margin, and it's otherwise too close to tell if one is within that margin. Signs are counted likewise. A percentage is null where the mean size is within the margin. Agreement between methods doesn't show that they're right.", "quantities": [{"quantity": "the energy of Ti(solid) + 3 CH4(g) + H2O(g) → Ti(CH3C(CH3)O)* + 4 H2(g), in eV", "methods_and_checks": ["Plane-wave PAW DFT. rev-vdW-DF2 made the structures and vibrations, from starts that learned potentials proposed, and r²SCAN+rVV10, optB88-vdW and RPBE are single points on those structures. optB88-vdW is close kin to rev-vdW-DF2, so their agreement shows little, and RPBE has no dispersion, so it binds large fragments too weakly. A star marks what is adsorbed. Each fragment is alone in its cell on a clean face, where a film that grows is crowded and rough. Energies are electronic, with no zero-point energy unless they say so. Against 9 binding energies of H, O and small molecules on Ru, Rh and Ir, derived from measurements, the mean absolute error was 0.33 eV (29% of the mean size) in rev-vdW-DF2, 0.49 (43%) in r²SCAN+rVV10, 0.33 (29%) in optB88-vdW and 0.29 (25%) in RPBE. In rev-vdW-DF2, all of them were too strong. RPBE's error is mostly that of NH₃ and two alkanes, which it binds too weakly or not at all. In rev-vdW-DF2, 7 differences between them of over 0.2 eV (0.61 on average) were 25% off, and 100% had the right sign. So rev-vdW-DF2 missed our pass mark (0.2 eV and 25%, with differences under 50% off and 85% right in sign). Trends between faces are barely tested. No measured case had a halogen, a precursor or a large ligand, or was on Mo or a compound. In all 26 whole reactions that were checked against tabulated enthalpies (of metal halides, carbonyls and RuO₄), all four methods put the way from the gaseous precursor to the film too far uphill, by a mean 1.6 to 1.9 eV a molecule (47% to 57% of the mean size). Their spread doesn't show this error, and how it's shared among the steps is unknown."], "members": [{"member": "Al₃Ti(110)", "note": "It has a moment in r²SCAN+rVV10 that differs from rev-vdW-DF2's by over 2 μB, so that energy may include the slab's own magnetism.", "rev-vdW-DF2": 1.39, "r²SCAN+rVV10": 1.42, "optB88-vdW": 1.28, "RPBE": 2.59}, {"member": "C49-TiSi₂(021)", "rev-vdW-DF2": 0.2, "r²SCAN+rVV10": 0.31, "optB88-vdW": 0.12, "RPBE": 1.34}, {"member": "C54-TiSi₂(111)", "rev-vdW-DF2": 0.64, "r²SCAN+rVV10": 0.83, "optB88-vdW": 0.55, "RPBE": 1.69}, {"member": "C54-TiSi₂(131)", "rev-vdW-DF2": 0.46, "r²SCAN+rVV10": 0.54, "optB88-vdW": 0.31, "RPBE": 1.53}, {"member": "TiN(100)", "rev-vdW-DF2": 2.46, "r²SCAN+rVV10": 2.65, "optB88-vdW": 2.24, "RPBE": 3.77}, {"member": "Ti₅Si₃(0001)", "note": "It has no spin in r²SCAN+rVV10, which would make the slab a stronger magnet. Its energy includes rev-vdW-DF2's change with spin less the clean slab's, of -0.08 eV.", "rev-vdW-DF2": 0.08, "r²SCAN+rVV10": 0.27, "optB88-vdW": 0.06, "RPBE": 1.73}, {"member": "γ-TiAl(110)", "note": "It has a moment, but r²SCAN+rVV10 would make the whole slab a magnet. So that method ran without spin, and its energy includes rev-vdW-DF2's change with spin, of -0.00 eV. It has a moment in RPBE that differs from rev-vdW-DF2's by over 2 μB, so that energy may include the slab's own magnetism.", "rev-vdW-DF2": 1.11, "r²SCAN+rVV10": 1.3, "optB88-vdW": 1.01, "RPBE": 2.3}], "agreement": {"margin": 0.05, "all methods but RPBE": {"on_each_member's_sign": {"agree": 7, "disagree": 0}, "on_each_pair's_order": {"agree": 20, "disagree": 0, "too_close_to_tell": 1}}, "all methods": {"on_each_member's_sign": {"agree": 7, "disagree": 0}, "on_each_pair's_order": {"agree": 18, "disagree": 2, "too_close_to_tell": 1}}, "r²SCAN+rVV10 against rev-vdW-DF2": {"on_each_member's_sign": {"agree": 7, "disagree": 0}, "on_each_pair's_order": {"agree": 20, "disagree": 0, "too_close_to_tell": 1}, "mean_difference": 0.14, "mean_absolute_difference_as_percent_of_the_mean_size": 15.5, "mean_absolute_difference_in_changes_between_members_as_percent_of_their_mean_size": 7.7}, "optB88-vdW against rev-vdW-DF2": {"on_each_member's_sign": {"agree": 7, "disagree": 0}, "on_each_pair's_order": {"agree": 21, "disagree": 0}, "mean_difference": -0.11, "mean_absolute_difference_as_percent_of_the_mean_size": 12.1, "mean_absolute_difference_in_changes_between_members_as_percent_of_their_mean_size": 7.5}, "RPBE against rev-vdW-DF2": {"on_each_member's_sign": {"agree": 7, "disagree": 0}, "on_each_pair's_order": {"agree": 18, "disagree": 2, "too_close_to_tell": 1}, "mean_difference": 1.23, "mean_absolute_difference_as_percent_of_the_mean_size": 135.8, "mean_absolute_difference_in_changes_between_members_as_percent_of_their_mean_size": 23.0}}}]}